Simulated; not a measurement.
{"material": "Al on CdSe(10-10)", "family": "semiconductors under one contact", "design": {"semiconductor": "CdSe", "face": "(10-10)", "contact": "Al"}, "name": "Al on CdSe(10-10)", "semiconductor": "CdSe", "semiconductor_face": "(10-10)", "contact": "Al", "contact_structure": "fcc", "contact_space_group": "Fm-3m", "spin": "none, so any magnetic order is left out", "terminating_element": null, "segregated_element": null, "method": "Periodic cells of alternating semiconductor and contact, each with two interfaces and its own orientation of the contact, which takes the strain. The learned potential PET-MAD chose each cell's endings and arrangement. Our DFT code then relaxed all but the semiconductor's middle in r²SCAN (PAW, 480 eV). A barrier joins r²SCAN's Fermi level to the bulk's HSE06 band edges through the electrostatic potential in that middle, with spin–orbit coupling in the valence edge. It and the interface energy are means of the cell's two interfaces. The interface energy is against the bulk semiconductor and the strained contact, whose strain energy is the learned potential's, at the chemical potentials given, which are in the middle of any range that is left free, and against the pure element for any added atoms. That with no reservoir has each cell at the potentials that favour it least, of those that the two crystals allow. A relaxation has settled once its forces are under 0.12 eV/Å and the next step promises under 0.03 eV, or once they are under 0.35 eV/Å and two steps have gained under 0.03 eV.", "check_against_measurements": {"summary": "The calculated electron barriers were compared with 84 published values, for cleanly laid metals and a few silicides on 16 semiconductors, and their difference between two semiconductors under one contact was 0.42 eV off (root mean square), or 0.38 eV without two partly finished cases. Diamond, SiC, GaN and ZnO were then set aside, as their barriers had been 0.6 to 1.2 eV off in separate checks of changing the contact, and on the other eleven it was 0.30 eV off, against 0.58 eV for predicting none, with barriers that were 0.16 eV too low on average, and nearly 0.4 eV on ZnS, ZnTe and CdTe. The difference between two contacts on one III–V crystal was worse than predicting none, and so was that between two nitrides or other such compounds on Si or Ge. On Ge, counting a later comparison, six of the seven contacts that were calculated under 0.35 eV measure 0.49 to 0.60. The ordered alloys, InAs, GaSb, AlSb, AlP, BP, BAs, BeTe, CdSe, the polar faces of CdS, compound contacts on any of these but Si and Ge, hole barriers, interface energies and the effect of changing the face are unchecked.", "properties": {"electron barrier": {"bar": "missed, with an error in a change of 0.42 eV, against a bar of 0.40 and 1.50 for predicting no change, once two partly finished cases are counted", "least_change_taken_as_resolved": "0.45 eV"}}, "failed": {"a barrier's change between two contacts on one III–V crystal": "an error in a change of 0.22 eV, against a bar of 0.40 and 0.17 for predicting no change", "a barrier's change between two nitrides or other such compounds on Si or Ge": "an error in a change of 0.36 eV, against a bar of 0.40 and 0.26 for predicting no change"}}, "notes": ["every interface is clean and at 0 K; the search lets the outer 3 to 4 Å of each crystal mix, which for a reactive metal can take up most or all of the contact, as that may be only 11 Å thick", "the search is short and can miss the lowest arrangement, and the barriers have no image lowering or band bending", "the k-mesh is shifted to leave out the zone's centre, so states at a band's very edge aren't sampled; a negative barrier means that the Fermi level lies in the band, and its size is rough", "VASP supplied the band edges' small steps from the k-mesh to the true extrema, and the spin–orbit shift"], "caution": "Some of these results are doubtful; see the notes after them.", "electron_barrier_eV": -0.26, "hole_barrier_eV": 1.68, "hse06_band_gap_eV": 1.41, "interface_energy_J_per_m2": 0.56, "interface_energy_with_no_reservoir_J_per_m2": 1.19, "values_are": "means over the cells", "cells_without_a_result": 0, "barrier_standard_error_eV": 0.22, "barrier_standard_error_is": "from the difference between a cell's two interfaces", "chemical_potentials_against_the_elements_eV": {"Cd": -0.76, "Se": -0.76, "Al": 0.0}, "cells": [{"contact_face": "(111)", "contact_strains_percent": [2.6, -3.4], "area_angstrom2": 61.6, "formula": "Al54Cd22Se28", "electron_barrier_eV": -0.2, "hole_barrier_eV": 1.62, "interface_energy_J_per_m2": 0.51, "rough_electron_barriers_at_the_semiconductors_upper_and_lower_faces_from_the_field_in_its_middle_eV": [-0.03, -0.38], "k_mesh": [4, 4, 1], "largest_force_eV_per_angstrom": 0.063, "relaxation_settled": true, "thickest_mixed_layer_angstrom": 1.4, "contact_atoms": 54, "contact_atoms_over_3.6_angstrom_from_the_semiconductors": 40, "structure_from_the_learned_potential": {"lattice_angstrom": [[4.346, 7.089, 0.0], [-4.346, 7.089, 0.0], [2.161, 3.44, 38.736]], "species": ["Al", "Al", "Al", "Al", "Al", "Al", "Al", "Al", "Al", "Al", "Al", "Al", "Al", "Al", "Al", "Se", "Al", "Se", "Se", "Al", "Se", "Cd", "Cd", "Se", "Cd", "Se", "Cd", "Se", "Cd", "Se", "Cd", "Se", "Cd", "Se", "Cd", "Se", "Cd", "Se", "Cd", "Se", "Cd", "Se", "Cd", "Se", "Cd", "Se", "Cd", "Se", "Cd", "Se", "Cd", "Se", "Cd", "Se", "Cd", "Se", "Cd", "Se", "Se", "Cd", "Se", "Cd", "Cd", "Se", "Se", "Se", "Al", "Se", "Al", "Al", "Al", "Al", "Al", "Al", "Al", "Al", "Al", "Al", "Al", "Al", "Al", "Al", "Al", "Al", "Al", "Al", "Al", "Al", "Al", "Al", "Al", "Al", "Al", "Al", "Al", "Al", "Al", "Al", "Al", "Al", "Al", "Al", "Al", "Al"], "cartesian_positions_angstrom": [[-3.132, 7.007, -14.777], [-1.69, 4.612, -14.736], [-0.277, 11.716, -14.727], [-0.265, 2.307, -14.735], [2.574, 7.014, -14.656], [-1.694, 9.378, -14.602], [-0.252, 7.005, -14.568], [1.156, 9.324, -14.559], [1.227, 4.611, -14.522], [-0.325, 13.425, -12.556], [1.157, 10.955, -12.476], [-1.796, 6.145, -12.498], [-3.249, 8.583, -12.476], [2.78, 8.847, -12.232], [0.816, 5.795, -12.127], [-0.355, 11.851, -10.739], [-0.971, 4.106, -10.811], [1.428, 7.603, -10.628], [-2.017, 8.603, -10.403], [1.743, 3.837, -10.195], [-1.989, 4.439, -8.426], [2.144, 7.063, -8.127], [-2.146, 7.104, -8.156], [2.12, 4.415, -7.867], [-0.122, 3.462, -6.808], [-0.015, 0.816, -6.942], [0.174, 10.681, -6.931], [0.006, 8.027, -6.888], [0.0, 14.177, -4.391], [0.0, 11.513, -4.391], [0.0, 7.088, -4.391], [0.0, 4.424, -4.391], [-2.173, 10.633, -3.136], [-2.173, 7.968, -3.136], [2.173, 10.633, -3.136], [2.173, 7.968, -3.136], [-2.173, 7.088, -0.627], [-2.173, 4.424, -0.627], [2.173, 7.088, -0.627], [2.173, 4.424, -0.627], [0.0, 10.633, 0.627], [0.0, 7.968, 0.627], [0.0, 3.544, 0.627], [0.0, 0.879, 0.627], [0.0, 7.088, 3.136], [0.0, 4.424, 3.136], [0.0, 14.177, 3.136], [0.0, 11.513, 3.136], [2.173, 10.633, 4.391], [2.173, 7.968, 4.391], [-2.173, 10.633, 4.391], [-2.173, 7.968, 4.391], [2.161, 7.101, 6.871], [2.224, 4.432, 6.903], [-2.174, 7.035, 6.864], [-2.154, 4.378, 6.957], [0.011, 10.581, 8.162], [0.0, 0.842, 8.108], [-0.017, 7.944, 8.132], [0.086, 3.506, 8.137], [-0.08, 4.4, 10.618], [0.128, 7.018, 10.628], [4.043, 7.218, 10.646], [-0.47, 11.608, 10.822], [-2.27, 8.283, 11.493], [2.015, 8.603, 11.546], [1.806, 3.633, 11.824], [-2.153, 5.165, 13.12], [-0.099, 11.444, 13.329], [-2.055, 7.483, 13.848], [2.154, 8.615, 13.961], [1.805, 4.022, 14.536], [-0.278, 9.219, 14.822], [3.284, 6.33, 14.897], [-0.989, 4.036, 14.889], [0.506, 6.561, 14.915], [0.293, 1.677, 14.939], [-2.392, 7.981, 17.039], [1.862, 10.379, 17.031], [-1.016, 10.408, 17.077], [0.466, 12.743, 17.076], [-0.974, 5.65, 17.098], [1.894, 5.634, 17.155], [0.505, 3.255, 17.164], [3.315, 8.012, 17.173], [0.484, 8.049, 17.199], [-2.438, 4.886, 19.402], [-1.001, 2.538, 19.422], [-3.868, 7.268, 19.387], [0.458, 9.631, 19.462], [1.909, 7.247, 19.489], [-0.967, 11.992, 19.444], [-1.002, 7.264, 19.428], [0.443, 4.897, 19.44], [-2.429, 9.625, 19.426], [0.488, 11.218, 21.776], [1.945, 8.849, 21.813], [3.388, 6.483, 21.759], [-0.992, 8.85, 21.737], [0.429, 6.481, 21.735], [1.888, 4.129, 21.737], [-2.441, 6.488, 21.734], [-1.007, 4.136, 21.729], [0.436, 1.773, 21.749]]}, "structure_relaxed_in_r2scan": {"lattice_angstrom": [[4.346, 7.089, 0.0], [-4.346, 7.089, 0.0], [2.147, 3.368, 38.829]], "species": ["Al", "Al", "Al", "Al", "Al", "Al", "Al", "Al", "Al", "Al", "Al", "Al", "Al", "Al", "Al", "Se", "Al", "Se", "Se", "Al", "Se", "Cd", "Cd", "Se", "Cd", "Se", "Cd", "Se", "Cd", "Se", "Cd", "Se", "Cd", "Se", "Cd", "Se", "Cd", "Se", "Cd", "Se", "Cd", "Se", "Cd", "Se", "Cd", "Se", "Cd", "Se", "Cd", "Se", "Cd", "Se", "Cd", "Se", "Cd", "Se", "Cd", "Se", "Se", "Cd", "Se", "Cd", "Cd", "Se", "Se", "Se", "Al", "Se", "Al", "Al", "Al", "Al", "Al", "Al", "Al", "Al", "Al", "Al", "Al", "Al", "Al", "Al", "Al", "Al", "Al", "Al", "Al", "Al", "Al", "Al", "Al", "Al", "Al", "Al", "Al", "Al", "Al", "Al", "Al", "Al", "Al", "Al", "Al", "Al"], "cartesian_positions_angstrom": [[-3.142, 7.046, -14.808], [-1.699, 4.619, -14.774], [-0.258, 11.712, -14.718], [-0.255, 2.301, -14.753], [2.582, 7.033, -14.64], [-1.696, 9.369, -14.596], [-0.255, 7.022, -14.569], [1.176, 9.335, -14.551], [1.216, 4.602, -14.52], [-0.306, 13.378, -12.535], [1.131, 10.935, -12.434], [-1.797, 6.122, -12.486], [-3.275, 8.548, -12.43], [2.786, 8.825, -12.224], [0.818, 5.822, -12.13], [-0.333, 11.857, -10.679], [-0.928, 4.052, -10.851], [1.424, 7.621, -10.605], [-1.965, 8.62, -10.41], [1.752, 3.851, -10.211], [-2.006, 4.448, -8.418], [2.132, 7.053, -8.116], [-2.169, 7.114, -8.178], [2.116, 4.407, -7.86], [-0.135, 3.478, -6.832], [-0.032, 0.828, -6.921], [0.175, 10.679, -6.963], [-0.011, 8.025, -6.869], [0.0, 14.177, -4.391], [0.0, 11.513, -4.391], [0.0, 7.088, -4.391], [0.0, 4.424, -4.391], [-2.173, 10.633, -3.136], [-2.173, 7.968, -3.136], [2.173, 10.633, -3.136], [2.173, 7.968, -3.136], [-2.173, 7.088, -0.627], [-2.173, 4.424, -0.627], [2.173, 7.088, -0.627], [2.173, 4.424, -0.627], [0.0, 10.633, 0.627], [0.0, 7.968, 0.627], [0.0, 3.544, 0.627], [0.0, 0.879, 0.627], [0.0, 7.088, 3.136], [0.0, 4.424, 3.136], [0.0, 14.177, 3.136], [0.0, 11.513, 3.136], [2.173, 10.633, 4.391], [2.173, 7.968, 4.391], [-2.173, 10.633, 4.391], [-2.173, 7.968, 4.391], [2.162, 7.085, 6.881], [2.236, 4.425, 6.894], [-2.18, 7.033, 6.882], [-2.159, 4.382, 6.94], [0.022, 10.597, 8.218], [-0.004, 0.85, 8.087], [-0.014, 7.959, 8.093], [0.084, 3.513, 8.137], [-0.091, 4.419, 10.593], [0.13, 7.031, 10.604], [4.053, 7.225, 10.65], [-0.463, 11.615, 10.822], [-2.262, 8.291, 11.442], [2.013, 8.625, 11.485], [1.801, 3.645, 11.804], [-2.157, 5.202, 13.159], [-0.097, 11.456, 13.334], [-2.086, 7.541, 13.813], [2.121, 8.637, 13.902], [1.783, 4.057, 14.486], [-0.297, 9.218, 14.83], [3.284, 6.362, 14.849], [-0.98, 4.045, 14.879], [0.538, 6.574, 14.879], [0.267, 1.713, 14.869], [-2.391, 7.984, 16.982], [1.89, 10.391, 17.07], [-0.992, 10.413, 17.132], [0.472, 12.746, 17.062], [-0.972, 5.674, 17.086], [1.926, 5.64, 17.177], [0.524, 3.286, 17.122], [3.328, 8.028, 17.152], [0.505, 8.039, 17.199], [-2.437, 4.863, 19.411], [-0.985, 2.532, 19.423], [-3.867, 7.248, 19.395], [0.463, 9.616, 19.483], [1.912, 7.229, 19.479], [-0.96, 11.967, 19.499], [-1.0, 7.258, 19.433], [0.442, 4.881, 19.442], [-2.436, 9.606, 19.426], [0.481, 11.205, 21.801], [1.933, 8.85, 21.837], [3.384, 6.452, 21.806], [-1.009, 8.828, 21.786], [0.437, 6.448, 21.751], [1.865, 4.095, 21.787], [-2.44, 6.456, 21.785], [-0.998, 4.114, 21.775], [0.432, 1.745, 21.809]]}}, {"contact_face": "(111)", "contact_strains_percent": [0.8, -5.1], "area_angstrom2": 92.4, "formula": "Al78Cd35Se45", "electron_barrier_eV": -0.32, "hole_barrier_eV": 1.74, "interface_energy_J_per_m2": 0.61, "rough_electron_barriers_at_the_semiconductors_upper_and_lower_faces_from_the_field_in_its_middle_eV": [-0.72, 0.08], "k_mesh": [4, 2, 1], "largest_force_eV_per_angstrom": 0.053, "relaxation_settled": true, "thickest_mixed_layer_angstrom": 3.6, "contact_atoms": 78, "contact_atoms_over_3.6_angstrom_from_the_semiconductors": 52, "structure_from_the_learned_potential": {"lattice_angstrom": [[0.0, 7.089, 0.0], [-13.038, 0.0, 0.0], [6.252, 2.954, 40.322]], "species": ["Al", "Al", "Al", "Al", "Al", "Al", "Al", "Al", "Al", "Al", "Al", "Al", "Al", "Al", "Al", "Al", "Al", "Al", "Al", "Al", "Se", "Al", "Al", "Al", "Al", "Se", "Al", "Se", "Se", "Se", "Al", "Se", "Se", "Cd", "Cd", "Cd", "Se", "Cd", "Cd", "Se", "Se", "Se", "Cd", "Cd", "Se", "Cd", "Se", "Cd", "Se", "Cd", "Se", "Cd", "Se", "Cd", "Se", "Cd", "Se", "Cd", "Se", "Cd", "Se", "Cd", "Se", "Cd", "Se", "Cd", "Se", "Cd", "Se", "Cd", "Se", "Cd", "Se", "Cd", "Se", "Cd", "Se", "Cd", "Se", "Cd", "Se", "Cd", "Se", "Cd", "Se", "Cd", "Se", "Cd", "Se", "Cd", "Se", "Cd", "Se", "Cd", "Se", "Se", "Cd", "Al", "Se", "Se", "Cd", "Cd", "Se", "Se", "Se", "Se", "Al", "Al", "Al", "Al", "Al", "Al", "Se", "Al", "Al", "Al", "Al", "Al", "Al", "Al", "Al", "Al", "Al", "Al", "Al", "Al", "Al", "Al", "Al", "Al", "Al", "Al", "Al", "Al", "Al", "Al", "Al", "Al", "Al", "Al", "Al", "Al", "Al", "Al", "Al", "Al", "Al", "Al", "Al", "Al", "Al", "Al", "Al", "Al", "Al", "Al", "Al", "Al"], "cartesian_positions_angstrom": [[-3.157, 4.748, -17.159], [-11.643, 6.192, -17.084], [-4.999, 2.717, -17.066], [-4.025, 0.197, -17.112], [-2.135, 2.186, -17.206], [-0.244, 4.063, -17.383], [-1.239, 6.721, -17.174], [-9.687, 1.096, -16.766], [-6.86, 0.664, -16.794], [-5.935, 5.216, -16.866], [-10.655, 3.667, -16.63], [-8.775, 5.671, -16.694], [-7.842, 3.192, -16.636], [-11.781, 0.448, -14.861], [-1.759, 3.82, -15.035], [-3.516, 1.878, -14.868], [-2.62, 6.324, -14.845], [-5.27, 6.821, -14.682], [-6.134, 2.423, -14.615], [-9.332, 6.856, -14.301], [-11.241, 2.92, -14.295], [-7.308, 5.001, -14.298], [-12.635, 5.036, -14.115], [-8.776, 2.491, -14.035], [-4.328, 4.337, -13.886], [-0.886, 0.694, -13.655], [-7.138, 0.497, -12.952], [-8.559, 4.11, -12.126], [-13.02, 4.817, -11.616], [-4.262, 4.741, -11.534], [-0.202, 0.153, -11.35], [-11.034, 0.87, -10.827], [-6.296, 0.768, -10.758], [-6.371, 3.381, -10.666], [-10.832, 3.521, -10.625], [-2.183, 3.49, -10.524], [-2.257, 0.866, -10.48], [-10.909, 0.037, -8.26], [-6.616, 7.0, -8.226], [-6.54, 4.351, -8.189], [-10.825, 4.444, -8.167], [-2.155, 4.442, -8.048], [-2.205, 7.11, -7.98], [-8.68, 3.51, -6.876], [-8.742, 0.85, -6.95], [-4.365, 3.525, -6.88], [-4.466, 0.862, -6.908], [-12.996, 3.547, -6.882], [-13.01, 0.891, -6.877], [-4.346, 7.088, -4.391], [-4.346, 4.424, -4.391], [-13.038, 7.088, -4.391], [-13.038, 4.424, -4.391], [-8.692, 7.088, -4.391], [-8.692, 4.424, -4.391], [-6.519, 3.544, -3.136], [-6.519, 0.879, -3.136], [-2.173, 3.544, -3.136], [-2.173, 0.879, -3.136], [-10.865, 3.544, -3.136], [-10.865, 0.879, -3.136], [-2.173, 7.088, -0.627], [-2.173, 4.424, -0.627], [-10.865, 7.088, -0.627], [-10.865, 4.424, -0.627], [-6.519, 7.088, -0.627], [-6.519, 4.424, -0.627], [-4.346, 3.544, 0.627], [-4.346, 0.879, 0.627], [-13.038, 3.544, 0.627], [-13.038, 0.879, 0.627], [-8.692, 3.544, 0.627], [-8.692, 0.879, 0.627], [-13.038, 7.088, 3.136], [-13.038, 4.424, 3.136], [-8.692, 7.088, 3.136], [-8.692, 4.424, 3.136], [-4.346, 7.088, 3.136], [-4.346, 4.424, 3.136], [-2.173, 3.544, 4.391], [-2.173, 0.879, 4.391], [-10.865, 3.544, 4.391], [-10.865, 0.879, 4.391], [-6.519, 3.544, 4.391], [-6.519, 0.879, 4.391], [-10.746, 7.037, 6.828], [-10.908, 4.394, 6.944], [-6.447, 7.086, 6.858], [-6.582, 4.426, 6.921], [-2.218, 7.06, 6.849], [-2.222, 4.402, 6.943], [-4.411, 3.463, 8.074], [-12.987, 0.849, 8.07], [-8.736, 3.512, 8.149], [-8.627, 0.863, 8.138], [-4.315, 0.845, 8.208], [-0.064, 3.559, 8.19], [-12.964, 0.056, 10.328], [-4.922, 4.614, 10.516], [-12.922, 4.73, 10.627], [-8.663, 0.09, 10.662], [-4.273, 0.174, 10.81], [-8.953, 4.497, 10.727], [-11.017, 1.196, 11.351], [-1.761, 0.99, 11.484], [-6.544, 1.405, 11.726], [-6.884, 3.89, 11.925], [-10.736, 3.658, 12.452], [-1.278, 4.525, 12.773], [-3.881, 4.398, 12.755], [-11.123, 0.826, 13.898], [-1.22, 0.018, 13.873], [-9.111, 2.441, 13.934], [-5.32, 2.17, 13.868], [-2.666, 2.35, 14.118], [-12.072, 5.365, 14.016], [-3.977, 6.802, 13.965], [-13.029, 2.679, 14.271], [-6.076, 4.881, 14.202], [-10.424, 6.23, 16.093], [-5.679, 0.37, 15.94], [-9.632, 3.541, 16.109], [-3.575, 3.939, 16.297], [-6.229, 3.112, 16.256], [-7.765, 5.643, 16.091], [-2.947, 6.628, 16.373], [-0.265, 6.654, 16.444], [-1.466, 2.088, 16.521], [-12.355, 4.175, 16.43], [-11.599, 1.615, 16.454], [-10.758, 4.632, 18.61], [-9.813, 2.074, 18.485], [-8.898, 6.648, 18.442], [-0.555, 5.144, 18.737], [-12.69, 2.597, 18.763], [-11.704, 7.141, 18.687], [-3.391, 5.65, 18.928], [-2.384, 3.154, 18.806], [-1.527, 0.561, 18.81], [-6.082, 6.098, 18.294], [-5.092, 3.606, 18.685], [-4.186, 1.113, 18.204], [-7.947, 4.063, 18.324], [-7.018, 1.57, 18.379], [-12.243, 4.14, 21.028], [-11.293, 1.602, 20.946], [-10.311, 6.142, 20.896], [-1.976, 4.671, 21.252], [-1.069, 2.112, 21.194], [-0.135, 6.679, 21.076], [-4.869, 5.197, 21.44], [-3.831, 2.666, 21.108], [-2.935, 7.202, 21.184], [-7.502, 5.621, 20.646], [-6.599, 3.105, 20.875], [-5.589, 0.583, 20.558], [-9.38, 3.602, 20.819], [-8.454, 1.077, 20.829]]}, "structure_relaxed_in_r2scan": {"lattice_angstrom": [[0.0, 7.089, 0.0], [-13.038, 0.0, 0.0], [6.085, 2.982, 40.18]], "species": ["Al", "Al", "Al", "Al", "Al", "Al", "Al", "Al", "Al", "Al", "Al", "Al", "Al", "Al", "Al", "Al", "Al", "Al", "Al", "Al", "Se", "Al", "Al", "Al", "Al", "Se", "Al", "Se", "Se", "Se", "Al", "Se", "Se", "Cd", "Cd", "Cd", "Se", "Cd", "Cd", "Se", "Se", "Se", "Cd", "Cd", "Se", "Cd", "Se", "Cd", "Se", "Cd", "Se", "Cd", "Se", "Cd", "Se", "Cd", "Se", "Cd", "Se", "Cd", "Se", "Cd", "Se", "Cd", "Se", "Cd", "Se", "Cd", "Se", "Cd", "Se", "Cd", "Se", "Cd", "Se", "Cd", "Se", "Cd", "Se", "Cd", "Se", "Cd", "Se", "Cd", "Se", "Cd", "Se", "Cd", "Se", "Cd", "Se", "Cd", "Se", "Cd", "Se", "Se", "Cd", "Al", "Se", "Se", "Cd", "Cd", "Se", "Se", "Se", "Se", "Al", "Al", "Al", "Al", "Al", "Al", "Se", "Al", "Al", "Al", "Al", "Al", "Al", "Al", "Al", "Al", "Al", "Al", "Al", "Al", "Al", "Al", "Al", "Al", "Al", "Al", "Al", "Al", "Al", "Al", "Al", "Al", "Al", "Al", "Al", "Al", "Al", "Al", "Al", "Al", "Al", "Al", "Al", "Al", "Al", "Al", "Al", "Al", "Al", "Al", "Al", "Al"], "cartesian_positions_angstrom": [[-3.154, 4.762, -17.075], [-11.606, 6.219, -16.972], [-4.972, 2.698, -17.013], [-3.998, 0.189, -17.068], [-2.136, 2.204, -17.116], [-0.285, 4.148, -17.224], [-1.221, 6.758, -17.09], [-9.669, 1.092, -16.734], [-6.849, 0.632, -16.767], [-5.898, 5.199, -16.792], [-10.636, 3.67, -16.744], [-8.751, 5.65, -16.704], [-7.826, 3.156, -16.642], [-11.739, 0.518, -14.79], [-1.79, 3.836, -14.937], [-3.542, 1.886, -14.821], [-2.606, 6.384, -14.795], [-5.268, 6.869, -14.635], [-6.17, 2.38, -14.586], [-9.339, 6.788, -14.327], [-11.232, 3.011, -14.378], [-7.275, 5.0, -14.327], [-12.607, 5.098, -14.136], [-8.797, 2.425, -14.079], [-4.408, 4.375, -14.021], [-0.813, 0.781, -13.604], [-7.199, 0.467, -12.942], [-8.593, 4.079, -12.195], [-13.02, 4.828, -11.625], [-4.276, 4.71, -11.642], [-0.185, 0.164, -11.329], [-11.027, 0.884, -10.776], [-6.305, 0.779, -10.768], [-6.386, 3.397, -10.726], [-10.844, 3.54, -10.658], [-2.204, 3.504, -10.574], [-2.248, 0.87, -10.461], [-10.909, 0.043, -8.241], [-6.624, 7.006, -8.268], [-6.54, 4.354, -8.214], [-10.825, 4.448, -8.167], [-2.169, 4.438, -8.062], [-2.228, 7.106, -7.985], [-8.674, 3.513, -6.902], [-8.733, 0.849, -6.929], [-4.374, 3.52, -6.907], [-4.485, 0.857, -6.892], [-13.006, 3.549, -6.912], [-13.022, 0.891, -6.859], [-4.346, 7.088, -4.391], [-4.346, 4.424, -4.391], [-13.038, 7.088, -4.391], [-13.038, 4.424, -4.391], [-8.692, 7.088, -4.391], [-8.692, 4.424, -4.391], [-6.519, 3.544, -3.136], [-6.519, 0.879, -3.136], [-2.173, 3.544, -3.136], [-2.173, 0.879, -3.136], [-10.865, 3.544, -3.136], [-10.865, 0.879, -3.136], [-2.173, 7.088, -0.627], [-2.173, 4.424, -0.627], [-10.865, 7.088, -0.627], [-10.865, 4.424, -0.627], [-6.519, 7.088, -0.627], [-6.519, 4.424, -0.627], [-4.346, 3.544, 0.627], [-4.346, 0.879, 0.627], [-13.038, 3.544, 0.627], [-13.038, 0.879, 0.627], [-8.692, 3.544, 0.627], [-8.692, 0.879, 0.627], [-13.038, 7.088, 3.136], [-13.038, 4.424, 3.136], [-8.692, 7.088, 3.136], [-8.692, 4.424, 3.136], [-4.346, 7.088, 3.136], [-4.346, 4.424, 3.136], [-2.173, 3.544, 4.391], [-2.173, 0.879, 4.391], [-10.865, 3.544, 4.391], [-10.865, 0.879, 4.391], [-6.519, 3.544, 4.391], [-6.519, 0.879, 4.391], [-10.749, 7.054, 6.86], [-10.906, 4.405, 6.923], [-6.413, 7.095, 6.893], [-6.575, 4.43, 6.903], [-2.209, 7.083, 6.888], [-2.219, 4.416, 6.919], [-4.402, 3.473, 8.1], [-12.977, 0.895, 8.07], [-8.736, 3.547, 8.184], [-8.609, 0.891, 8.108], [-4.296, 0.855, 8.246], [-0.063, 3.609, 8.231], [-12.937, 0.12, 10.348], [-4.929, 4.666, 10.489], [-12.969, 4.81, 10.62], [-8.642, 0.101, 10.648], [-4.192, 0.199, 10.924], [-8.955, 4.518, 10.742], [-10.967, 1.221, 11.342], [-1.707, 1.128, 11.465], [-6.534, 1.453, 11.681], [-6.866, 3.904, 11.876], [-10.7, 3.653, 12.527], [-1.307, 4.587, 12.776], [-3.924, 4.39, 12.751], [-11.108, 0.863, 13.895], [-1.232, 0.06, 13.873], [-9.067, 2.463, 13.986], [-5.34, 2.162, 13.86], [-2.622, 2.441, 14.138], [-12.071, 5.424, 14.032], [-4.012, 6.812, 13.966], [-12.968, 2.76, 14.237], [-6.147, 4.856, 14.19], [-10.418, 6.285, 16.128], [-5.631, 0.39, 16.035], [-9.623, 3.571, 16.142], [-3.487, 3.944, 16.44], [-6.177, 3.121, 16.289], [-7.729, 5.65, 16.157], [-2.922, 6.677, 16.358], [-0.204, 6.66, 16.373], [-1.36, 2.132, 16.487], [-12.323, 4.207, 16.407], [-11.575, 1.661, 16.416], [-10.769, 4.585, 18.621], [-9.82, 2.045, 18.472], [-8.888, 6.612, 18.492], [-0.544, 5.101, 18.667], [-12.683, 2.577, 18.722], [-11.699, 7.101, 18.612], [-3.324, 5.566, 18.818], [-2.352, 3.064, 18.82], [-1.499, 0.504, 18.724], [-6.046, 6.058, 18.391], [-5.079, 3.561, 18.72], [-4.143, 1.046, 18.348], [-7.928, 4.026, 18.379], [-7.01, 1.524, 18.357], [-12.339, 4.124, 20.967], [-11.371, 1.582, 20.886], [-10.415, 6.136, 20.866], [-2.041, 4.644, 21.132], [-1.127, 2.084, 21.132], [-0.213, 6.666, 20.984], [-4.885, 5.134, 21.191], [-3.883, 2.615, 21.067], [-3.012, 7.159, 21.052], [-7.573, 5.623, 20.71], [-6.716, 3.091, 20.806], [-5.685, 0.58, 20.651], [-9.473, 3.609, 20.81], [-8.569, 1.089, 20.77]]}}], "notes_on_the_results": {"notes": ["in cells 1 and 2 the two interfaces together are rich in the semiconductor's anions, as the search could choose among a face's endings and add atoms; a real contact with fewer to draw on could have another barrier", "at electron barriers under 0.16 eV the Fermi level is inside r²SCAN's own conduction band, whose electrons may hold the barrier up", "in 1 of its 2 cells the two crystals have mixed, so the interface isn't abrupt: the barrier there is that of the mixed layer found, and not of the contact's own crystal and face, and the interface energy includes the heat of that reaction, as far as this thin cell and short search let it go", "the search could add or remove atoms at the chemical potentials given, as if from a reservoir, and the interface energy includes what that gained; had the two crystals been their only source, with pure elements left over, the same cells would give 1.19 J/m², or less if those elements reacted in turn", "the calculated gap is 0.2 to 0.4 eV narrower than the measured one"]}, "run_times": ["structure search with the learned potential PET-MAD, 2 runs (104 to 158 atoms): 786 to 1,073 s each on 16 vCPUs (AMD EPYC).", "r²SCAN relaxation in our DFT code, 2 runs (104 to 158 atoms): 218 to 564 s each on 16 vCPUs (Intel Xeon).", "r²SCAN single point in our DFT code (104 atoms): 319 s on 16 vCPUs (AMD EPYC).", "r²SCAN single point in our DFT code (158 atoms): 144 s on 16 vCPUs (AMD EPYC)."]}